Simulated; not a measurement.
{"formula": "LaY9In2", "space_group": "P4/mmm", "property": "altermagnetism and spin splitting", "method": {"name": "r²SCAN", "program": "dft", "known_error": "Its classing of a given order agreed with a second analysis for all 137 antiferromagnets in our tests, so it is as sure as the calculated order and structure."}, "notes": ["The remaining notes are on the crystal's structure and ground state.", "r²SCAN can give a metal moments that are too large, or that the real one lacks, and can choose the wrong order."], "caution": "The crystal's structure or ground state is in some doubt; see the notes after the results.", "structure": {"cell": {"a": 4.989, "c": 14.892}, "sites": [["La", "1a", 0, 0, 0], ["Y", "1c", 0.5, 0.5, 0], ["Y", "2e", 0, 0.5, 0.5], ["Y", "2h", 0.5, 0.5, 0.3422], ["Y", "4i", 0, 0.5, 0.1769], ["In", "2g", 0, 0, 0.3388]], "relaxed_in": "r²SCAN", "starting_structure": "a calculated one from the Alexandria database"}, "values": {"is_altermagnet": false, "largest_spin_moment_within_a_sphere_μB": 0.48}, "ground_state": {"method": "r²SCAN", "program": "dft", "energy_above_hull_meV_per_atom": 70, "magnetic_order": "antiferromagnetic", "kind_of_order_is_decided_in_this_method": false}, "notes_on_the_results": {"notes": ["In the calculated order, spins are parallel out to 3.53 Å, and opposed in all of the Y3–Y3 pairs at 4.70 Å and in none at 4.99 Å. An element's sites are numbered as they come in the structure. The real crystal's pattern can be another.", "It isn't an altermagnet, since an inversion takes one spin's atoms to the other's, which makes the two spins' bands the same at every k-point. None of the orders that were searched is one.", "The remaining notes are on the crystal's structure and ground state.", "The magnetic order is undecided, since the lowest states are too close to rank with confidence.", "Against the structure on which the magnetic orders were first compared, the lowest one's relaxation strains the crystal by up to 2.1% and shifts atoms by up to 0.05 Å."]}}